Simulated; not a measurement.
{"material": "amorphous SiO₂/largely crystalline HfO₂ with an oxide layer of 75% Al and 25% La", "family": "dipole layers between amorphous silica and largely crystalline hafnia", "design": {"dopant": "Al", "codopant": "La", "share": 25}, "added_cations_1e14_per_cm2": {"Al": 5.44, "La": 1.81}, "method": "Learned potentials made this structure. NEP89 quenched the two films, and PET-MAD relaxed them, and then, with every mass set to 25 u, melted the middle of the stack at 5000 K, held it at 3200 K for 4.5 ps, cooled it to 1400 K in 9 ps and then to 100 K, and relaxed it. r²SCAN at 500 eV (PAW, Γ point, dipole correction) then relaxed it for up to 12 steps, towards 0.12 eV/Å. Atoms tagged 0 stayed where the potentials put them, and those tagged 2 moved as one body. The undoped stacks' and crystalline oxides' values were calculated beforehand in the DFT code, with the same PAW files. A threshold shift is the vacuum step of a blank, which is the same stack with a layer of HfO₂, less this stack's.", "check_against_measurements": "This method missed its check: for six elements, differences between mean shifts were 0.32 V off, where 0.25 was allowed and predicting no change gives 0.44. That supports a large change's direction, and not its size. The other quantities are unchecked. Measured with Al alone, in other stacks: +40 mV for each 10¹⁴/cm² (Suarez-Segovia et al., IEEE Electron Device Letters), and +0.12 V for 0.56 nm of its oxide (Zheng et al., IEEE Transactions on Electron Devices, 2022).", "limits": "There is no silicon channel, gate metal or fixed charge, and the layer was put at the interface by hand. The potentials have no explicit long-range electrostatics. PET-MAD's energies favour large dipoles more than r²SCAN's do, so it probably exaggerates differences between layers. The slab's free faces can set its gap. The melt's height is fixed by an assumed volume for each oxide, which the added thickness mostly repeats.", "note": "This is one small glass. Its step scatters from glass to glass by 0.6 to 1.2 V, depending on the layer, so only the mean of many is a prediction. A state's shares are as the DFT code divides it among the atoms, and another division would give other shares.", "zero_of_the_shifts": "The blank only adds HfO₂ to HfO₂, which should shift nothing, yet its vacuum step lies 0.26 ± 0.05 V from that of the stack with no layer, for an unknown cause. So the zero of these shifts is unsure by about that much, and those from the blank were mostly more negative than the measured ones. This layer's mean shift is negative from the blank and positive from the stack with no layer, so the calculation doesn't show which way it moves a threshold.", "threshold_shift_of_all_cells_V": {"mean": -0.22, "standard_error": 0.081, "cells": 126, "mean_from_the_stack_with_no_layer": 0.052}, "r2SCAN": {"vacuum_step_hafnia_less_silica_eV": -1.435, "slab_gap_eV": 4.259, "highest_filled_state_shares": {"Si": 0.02, "O": 0.94, "Hf": 0.01, "Al": 0.02, "La": 0.02}, "lowest_empty_state_shares": {"Si": 0.0, "O": 0.4, "Hf": 0.6, "Al": 0.0, "La": 0.0}, "threshold_shift_V": -0.092, "largest_force_left_eV_per_angstrom": 0.271, "dopants": {"Al": {"effective_coordination_number": 3.71, "oxygen_bond_angstrom": 1.739, "share_of_its_oxygens_on_Si": 0.68, "share_of_its_oxygens_on_Hf": 0.21}, "La": {"effective_coordination_number": 5.19, "oxygen_bond_angstrom": 2.44, "share_of_its_oxygens_on_Si": 0.45, "share_of_its_oxygens_on_Hf": 0.45}}, "Si_O_Si_bridges": 39, "oxygens_on_one_Si": 18, "O_O_bonds": 0}, "structure_from_the_learned_potentials": {"cell_angstrom": [10.5, 10.5, 29.0], "elements": "Si Si O O Si O Si O Si Si O O O O O O Si O O Si O O Si O O O O O Si O O O O Si O O Si Si O O Si O Si Si O O Si Si O O O O O O Si O O O O O O O Si O O Si O Si Si O O Si O O O Hf Hf O Hf Hf O Hf Hf O O O O O O Hf O O O O O O O O O Hf Hf O O O Hf Hf O O O Hf O O O O Hf O Hf O O Hf Hf O Hf Hf Hf Hf O O O O O Hf O Hf O O O O O Hf O O O Hf Al O Al O Al O Al La O O La O O O O Al Al O O O", "tags": "10101111000111100010000110110000000110011110001110101001110001100001000111221222111212212211122122212112111212222121112212112121112222112121112211111111111111111111", "positions_angstrom": [[9.192, 4.244, 13.612], [3.743, 7.962, 6.278], [0.238, 10.366, 13.105], [6.683, 7.696, 8.174], [8.572, 7.121, 12.361], [1.132, 7.649, 9.678], [6.807, 0.542, 11.987], [2.734, 5.647, 9.331], [7.82, 4.75, 7.332], [2.595, 2.684, 7.608], [5.491, 1.182, 6.445], [9.069, 3.67, 17.731], [5.807, 4.918, 12.409], [6.509, 2.086, 11.687], [6.238, 10.166, 10.711], [7.615, 5.301, 8.85], [2.109, 6.927, 8.588], [10.08, 1.79, 8.444], [5.981, 6.777, 10.51], [6.416, 6.373, 9.058], [4.412, 10.348, 8.407], [3.906, 3.559, 7.927], [4.159, 0.345, 6.87], [8.464, 0.414, 12.101], [6.378, 0.107, 13.503], [9.396, 4.462, 7.168], [2.169, 2.911, 11.888], [4.103, 1.039, 10.633], [6.806, 7.455, 6.562], [1.114, 6.364, 7.456], [6.284, 1.548, 8.941], [2.072, 2.208, 9.044], [2.573, 7.153, 5.426], [4.028, 4.717, 9.048], [5.128, 5.672, 8.395], [0.387, 3.818, 10.182], [10.04, 8.092, 9.764], [6.64, 1.864, 7.376], [7.368, 5.939, 6.306], [10.21, 3.482, 12.648], [9.24, 4.648, 16.437], [9.101, 5.753, 13.065], [10.021, 0.13, 11.678], [9.496, 8.738, 6.634], [3.752, 9.564, 5.978], [1.523, 3.654, 6.934], [3.604, 4.117, 16.38], [0.482, 2.297, 9.652], [4.297, 3.905, 10.385], [0.493, 5.216, 5.238], [6.981, 7.253, 12.688], [6.892, 3.44, 7.099], [10.201, 5.917, 16.71], [9.544, 8.254, 8.195], [1.056, 6.641, 5.864], [9.098, 7.165, 10.767], [10.064, 9.5, 10.529], [0.23, 1.348, 10.901], [3.296, 7.754, 7.843], [2.926, 1.389, 6.717], [8.011, 1.134, 6.978], [7.67, 5.155, 16.237], [0.98, 3.979, 11.74], [10.473, 7.84, 5.681], [5.292, 7.533, 5.946], [9.605, 1.288, 6.95], [10.063, 10.273, 6.568], [5.261, 0.496, 9.674], [0.107, 3.94, 6.23], [7.954, 8.522, 6.092], [10.096, 2.412, 5.842], [5.683, 6.454, 12.064], [3.389, 2.252, 19.872], [5.927, 7.598, 18.117], [2.039, 4.074, 21.944], [8.759, 0.572, 23.326], [7.305, 2.263, 18.336], [4.757, 7.578, 21.751], [3.512, 0.575, 23.336], [6.173, 2.324, 22.226], [3.099, 7.759, 18.065], [2.016, 9.421, 18.557], [2.162, 2.25, 18.287], [10.01, 4.077, 21.74], [0.706, 2.292, 20.064], [10.008, 0.576, 21.744], [4.808, 2.328, 23.702], [5.908, 9.35, 19.997], [4.758, 0.578, 21.748], [0.926, 5.825, 22.226], [3.005, 2.608, 16.08], [8.708, 2.366, 19.833], [8.63, 9.294, 19.764], [10.007, 7.576, 21.741], [2.038, 7.577, 21.946], [8.496, 0.554, 17.987], [10.056, 2.327, 23.7], [7.616, 9.326, 23.75], [7.616, 5.82, 23.755], [7.148, 9.423, 18.196], [6.173, 9.325, 22.228], [3.406, 5.767, 19.576], [1.118, 4.036, 18.288], [2.365, 2.325, 23.762], [9.725, 7.599, 19.671], [9.815, 0.596, 19.588], [1.701, 7.841, 13.524], [2.366, 9.325, 23.761], [0.656, 9.324, 20.109], [3.51, 7.575, 23.338], [7.288, 0.574, 21.934], [4.758, 4.082, 21.75], [2.038, 0.575, 21.948], [3.376, 9.368, 20.013], [0.925, 2.324, 22.23], [5.943, 2.287, 20.081], [7.102, 5.975, 18.228], [5.893, 5.899, 20.069], [10.057, 9.321, 23.7], [8.762, 7.571, 23.327], [10.034, 4.009, 19.59], [7.615, 2.322, 23.749], [4.582, 0.573, 19.656], [4.509, 7.582, 19.606], [0.924, 9.324, 22.229], [1.919, 5.986, 18.175], [7.288, 4.075, 21.936], [0.796, 0.599, 18.15], [6.857, 9.698, 16.178], [5.043, 4.637, 15.908], [7.285, 7.573, 21.942], [3.51, 4.074, 23.337], [10.057, 5.822, 23.697], [8.761, 4.072, 23.325], [0.631, 5.915, 20.012], [8.478, 7.736, 17.718], [4.808, 5.826, 23.712], [6.35, 4.115, 18.372], [2.365, 5.825, 23.757], [4.742, 4.072, 19.67], [5.416, 2.742, 14.256], [8.64, 5.816, 19.506], [4.81, 9.327, 23.707], [6.171, 5.822, 22.234], [2.528, 6.706, 12.621], [1.513, 5.448, 12.067], [9.935, 7.642, 16.702], [3.738, 3.742, 17.995], [6.198, 3.323, 12.804], [0.596, 7.822, 18.06], [3.329, 2.525, 10.716], [8.355, 10.373, 14.729], [4.201, 6.969, 12.418], [9.216, 8.33, 13.188], [5.081, 1.003, 15.645], [10.216, 8.835, 15.505], [2.576, 5.372, 16.402], [5.912, 0.684, 18.114], [3.316, 0.43, 17.93], [6.51, 3.815, 15.382], [0.324, 8.742, 13.82], [6.95, 2.333, 16.291], [7.678, 3.667, 13.825], [9.797, 3.972, 15.099]]}, "structure_after_r2SCAN": {"cell_angstrom": [10.5, 10.5, 29.0], "elements": "Si Si O O Si O Si O Si Si O O O O O O Si O O Si O O Si O O O O O Si O O O O Si O O Si Si O O Si O Si Si O O Si Si O O O O O O Si O O O O O O O Si O O Si O Si Si O O Si O O O Hf Hf O Hf Hf O Hf Hf O O O O O O Hf O O O O O O O O O Hf Hf O O O Hf Hf O O O Hf O O O O Hf O Hf O O Hf Hf O Hf Hf Hf Hf O O O O O Hf O Hf O O O O O Hf O O O Hf Al O Al O Al O Al La O O La O O O O Al Al O O O", "tags": "10101111000111100010000110110000000110011110001110101001110001100001000111221222111212212211122122212112111212222121112212112121112222112121112211111111111111111111", "positions_angstrom": [[9.415, 4.406, 13.642], [3.743, 7.962, 6.278], [0.369, 10.447, 12.979], [6.683, 7.696, 8.174], [8.712, 7.218, 12.37], [1.162, 7.685, 9.662], [6.883, 0.575, 12.0], [2.736, 5.647, 9.329], [7.82, 4.75, 7.332], [2.595, 2.684, 7.608], [5.491, 1.182, 6.445], [9.47, 4.171, 17.78], [6.056, 4.921, 12.326], [6.576, 2.126, 11.751], [6.263, 10.201, 10.744], [7.615, 5.301, 8.85], [2.109, 6.927, 8.588], [10.08, 1.79, 8.444], [6.013, 6.824, 10.509], [6.416, 6.373, 9.058], [4.412, 10.348, 8.407], [3.906, 3.559, 7.927], [4.159, 0.345, 6.87], [8.545, 0.447, 12.017], [6.568, 0.171, 13.55], [9.396, 4.462, 7.168], [2.247, 2.904, 11.938], [4.123, 1.039, 10.637], [6.806, 7.455, 6.562], [1.114, 6.364, 7.456], [6.284, 1.548, 8.941], [2.072, 2.208, 9.044], [2.573, 7.153, 5.426], [4.028, 4.717, 9.048], [5.128, 5.672, 8.395], [0.488, 3.883, 10.187], [10.087, 8.143, 9.736], [6.64, 1.864, 7.376], [7.368, 5.939, 6.306], [10.322, 3.543, 12.66], [9.585, 5.048, 16.399], [9.325, 5.887, 13.052], [10.094, 0.19, 11.582], [9.496, 8.738, 6.634], [3.752, 9.564, 5.978], [1.523, 3.654, 6.934], [3.967, 4.725, 16.4], [0.502, 2.366, 9.618], [4.32, 3.924, 10.39], [0.493, 5.216, 5.238], [7.123, 7.297, 12.678], [6.892, 3.44, 7.099], [10.521, 6.318, 16.59], [9.544, 8.254, 8.195], [1.056, 6.641, 5.864], [9.168, 7.256, 10.772], [10.142, 9.591, 10.418], [0.258, 1.458, 10.887], [3.296, 7.754, 7.843], [2.926, 1.389, 6.717], [8.011, 1.134, 6.978], [8.014, 5.527, 16.213], [1.098, 4.005, 11.748], [10.473, 7.84, 5.681], [5.292, 7.533, 5.946], [9.605, 1.288, 6.95], [10.063, 10.273, 6.568], [5.274, 0.49, 9.678], [0.107, 3.94, 6.23], [7.954, 8.522, 6.092], [10.096, 2.412, 5.842], [5.84, 6.462, 12.075], [4.042, 2.817, 19.715], [6.527, 8.042, 18.187], [2.682, 4.569, 21.993], [9.401, 1.068, 23.375], [7.836, 2.734, 18.394], [5.4, 8.073, 21.8], [4.154, 1.07, 23.384], [6.815, 2.819, 22.274], [3.708, 8.169, 18.173], [2.612, 9.845, 18.591], [2.635, 2.728, 18.281], [10.652, 4.572, 21.789], [1.311, 2.773, 20.127], [10.651, 1.07, 21.793], [5.45, 2.823, 23.751], [6.53, 9.83, 20.076], [5.4, 1.073, 21.797], [1.568, 6.32, 22.275], [3.438, 3.156, 16.362], [9.297, 2.855, 19.894], [9.264, 9.763, 19.844], [10.649, 8.071, 21.79], [2.681, 8.072, 21.994], [9.038, 1.041, 18.099], [10.699, 2.822, 23.749], [8.259, 9.821, 23.798], [8.258, 6.316, 23.804], [7.759, 9.876, 18.303], [6.815, 9.82, 22.277], [4.024, 6.328, 19.911], [1.552, 4.489, 18.295], [3.008, 2.82, 23.81], [10.364, 8.066, 19.698], [10.4, 1.086, 19.654], [1.889, 7.954, 13.408], [3.009, 9.82, 23.809], [1.289, 9.778, 20.142], [4.153, 8.07, 23.386], [7.93, 1.07, 21.983], [5.4, 4.577, 21.799], [2.68, 1.07, 21.996], [3.981, 9.859, 20.052], [1.568, 2.819, 22.278], [6.54, 2.779, 20.142], [7.693, 6.415, 18.287], [6.556, 6.379, 20.12], [10.7, 9.816, 23.749], [9.404, 8.066, 23.376], [10.551, 4.494, 19.633], [8.257, 2.817, 23.798], [5.154, 1.06, 19.71], [5.136, 8.075, 19.697], [1.567, 9.819, 22.278], [2.644, 6.348, 18.343], [7.931, 4.57, 21.984], [1.361, 1.069, 18.196], [7.36, 10.102, 16.295], [5.393, 5.062, 15.788], [7.927, 8.068, 21.991], [4.153, 4.57, 23.385], [10.699, 6.317, 23.746], [9.403, 4.567, 23.374], [1.273, 6.405, 20.052], [9.064, 8.199, 17.816], [5.45, 6.32, 23.761], [6.796, 4.591, 18.382], [3.007, 6.32, 23.805], [5.286, 4.598, 19.723], [5.699, 2.923, 14.403], [9.26, 6.272, 19.562], [5.452, 9.822, 23.755], [6.813, 6.317, 22.282], [2.691, 6.693, 12.678], [1.667, 5.453, 12.115], [10.469, 8.019, 16.726], [4.08, 4.759, 18.083], [6.427, 3.382, 12.89], [1.177, 8.24, 18.032], [3.393, 2.535, 10.758], [8.676, 10.527, 14.598], [4.368, 6.9, 12.542], [9.37, 8.43, 13.197], [5.512, 1.218, 15.835], [10.578, 9.131, 15.424], [2.906, 5.939, 16.332], [6.471, 1.106, 18.209], [3.872, 0.862, 17.947], [6.83, 4.134, 15.428], [0.526, 8.85, 13.727], [7.319, 2.747, 16.408], [7.916, 3.827, 13.875], [10.093, 4.234, 15.11]]}, "run_times": ["melt and quench of 2 cells with the learned potential PET-MAD, 64 runs (164 atoms): 3,128 to 5,920 s each on 4 vCPUs (AMD EPYC).", "r²SCAN relaxation, 128 runs (164 atoms): 128 to 1,549 s each on 16 vCPUs (AMD EPYC, Intel Xeon).", "HSE06 single point, 4 runs (164 atoms): 584 to 747 s each on 16 vCPUs (Intel Xeon)."]}